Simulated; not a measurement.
{"formula": "CsCuFe2Cl8", "space_group": "C2/m", "property": "refractive index and optical absorption", "method": {"name": "r²SCAN+U+rVV10 by independent particles, moved to HSE06's gap, without excitons, local fields, phonons or spin–orbit coupling", "program": "dft", "known_error": "We have no test on magnets, and in our tests on 54 other crystals with direct gaps over 1.2 eV, it missed the refractive index measured below the gap by 3% on average."}, "notes": ["The onsets share the error of HSE06's gap. In our tests on 44 magnetic insulators of 3d metals, HSE06 missed the measured gap, mostly an edge of absorption, by 0.7 eV on average, and was usually too wide.", "The remaining notes are on the crystal's structure and ground state.", "r²SCAN binds monovalent Cu in halides too weakly against divalent Cu and the metal, by 0.3 to 0.5 eV for each Cu atom in our tests against measurement. So it makes the real CuCl, CuBr and CuI unstable, and halides with less Cu too stable.", "In our tests on five chlorides and bromides, the gap in r²SCAN with a U was up to 1.5 eV too narrow.", "r²SCAN+U+rVV10 can choose the wrong magnetic order, or give one to a crystal that really has none."], "caution": "Some of these results are doubtful; see the notes after them.", "structure": {"cell": {"a": 12.329, "b": 6.693, "c": 8.716, "beta": 112.26}, "sites": [["Cs", "2a", 0, 0, 0], ["Cu", "2d", 0, 0.5, 0.5], ["Fe", "4i", 0.1887, 0, 0.6606], ["Cl", "4i", 0.1993, 0, 0.4156], ["Cl", "4i", 0.3634, 0, 0.8592], ["Cl", "8j", 0.088, 0.2588, 0.7066]], "relaxed_in": "r²SCAN+U+rVV10 (U = 2.5 eV on Fe)", "starting_structure": "a calculated one from the Alexandria database"}, "values": {"refractive_index_at_long_wavelengths": 2.0, "electronic_permittivity": 4.05, "refractive_index_at_589_nm": 1.78, "refractive_index_at_589_nm_by_polarisation": {"along b": 1.41, "at 22° from c": 1.87, "at 44° from a": 2.07}, "birefringence_at_long_wavelengths": 0.399, "birefringence_at_589_nm": 0.667, "abbe_number": null, "onset_of_direct_absorption_at_1_per_μm_eV": 1.65, "onset_above_band_gap_eV": 0.0, "onset_of_direct_absorption_at_10_per_μm_eV": 1.76, "direct_absorption_at_589_nm_per_μm": 20, "efficiency_of_an_ideal_solar_cell_0.5_μm_thick_by_direct_absorption_percent": 27.0}, "ground_state": {"method": "r²SCAN+U+rVV10", "program": "dft", "energy_above_hull_meV_per_atom": 87, "magnetic_order": "antiferromagnetic"}, "notes_on_the_results": {"notes": ["Every transition is moved up by 0.91 eV, which makes the least direct gap 1.65 eV, as in HSE06. That is also its band gap.", "The transition across r²SCAN+U+rVV10's least direct gap is weak: its Kane energy 2|p|²/m is 0.06 eV, as a mean over polarisations. No transition at that point up to 3.0 eV higher has a mean Kane energy of 1 eV.", "Some polarisation reaches 1 per μm at 1.65 eV, and at 2.98 eV all of them do, a spread of 1.33 eV. The first polarisation lies nearly perpendicular to the bc plane and the last nearly perpendicular to the ab plane, 66° apart. In between, the strongest absorption falls back to 0.01 per μm, at 2.58 eV.", "Up to 9 eV, the mean ε₂, smoothed by 0.1 eV, has 5 peaks, of which the lowest in energy and the most prominent are 5.7 at 1.9 eV, 1.1 at 3.1 eV, 3.0 at 4.3 eV and 2.1 at 7.5 eV.", "Light of 589 nm lies above the direct gap, so the index there is the real part of a complex one, which we haven't tested and which can change fast with the wavelength. The mean index doesn't rise from 656 nm to 486, where it is 2.34 and 1.58, so it has no Abbe number.", "The mean indices, the absorption, its onsets and the efficiency are from n and k averaged over the three principal polarisations, whose permittivities are the eigenvalues of the complex tensor. The electronic permittivity is the mean of those eigenvalues in the static limit, and so needn't be the mean index squared. At 589 nm the three polarisations have indices of 1.41, 1.88 and 2.06, and coefficients 4πk/λ of 55, 0.50 and 3.3 per μm. The onsets that are given for single polarisations are for linear ones, which needn't be these. Where the polarisations differ much, a real film or powder can be far from their mean, depending on its grains' size and orientation. Strong transitions at lower photon energies push at least one polarisation's ε₁ near or below zero there. Local fields and those transitions' lifetimes would move and weaken that resonance, so the values at this wavelength are only rough.", "Sunlight (AM1.5G) offers 24.1 mA/cm² above the band gap of 1.65 eV, of which a film 500 nm thick on a mirror, with no reflection at its front, absorbs 21.8. With only the radiative loss of a perfect absorber with that gap, a film's efficiency would be 27.0%. That is as uncertain as the absorption near the edge.", "The shift exceeds the gap that it corrects, so the strength of the absorption near the edge is uncertain. Where that absorption is strong, the index is uncertain too, even at long wavelengths. In a magnet one shift for all transitions is crude, and those within an ion's own shell, which colour many such crystals, are missing."]}, "run_times": {"this_property": ["HSE06 single point with band energies (24 atoms, 12 k-points, bands at 6 k-points, spin-polarised): 35 s on 32 vCPUs (Intel Xeon).", "r²SCAN+U+rVV10 single point with independent-particle optics (24 atoms, 72 k-points, 254 bands, k·p interpolation between the k-points, spin-polarised): 2.9 min on 16 vCPUs (Intel Xeon).", "r²SCAN+U+rVV10 single point with independent-particle optics (24 atoms, 72 k-points, 1 k-point for the optics, 57 empty bands, spin-polarised): 2.2 min on 16 vCPUs (AMD EPYC).", "Together these used 1.7 vCPU-hours."]}}